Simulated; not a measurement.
{"material": "amorphous Ta₆₅La₃₅ oxide", "nominal_atomic_percent": {"La": 11.11, "O": 68.25, "Ta": 20.63}, "how_its_cells_were_made": "The learned potential PET-MAD-S 1.6 cooled 6 melts of about 101 atoms (starting temperature 4000 to 4500 K) at 88 to 99 K/ps, with its pressure corrected to DFT's, to 45% of their starting temperature, and then to 300 K in a few ps. VASP, in r²SCAN+rVV10 without spin, then relaxed each glass's atoms and volume at 0 K. Springs kept the hot anions from pairing. So fast a quench leaves more disorder than a real glass has, and the composition may really crystallise or unmix.", "cell": "Number 3 of 6. One cell's values scatter about the glass's.", "atoms_in_the_cell": {"La": 11, "O": 69, "Ta": 21}, "structure": {"method": "A learned potential's quench, last relaxed in r²SCAN+rVV10 by our DFT code.", "cubic_cell_side_angstrom": 11.247, "positions_angstrom": {"La": [[1.5, 10.88, 2.5], [10.87, 4.17, 7.53], [8.73, 4.65, 4.27], [4.25, 1.86, 11.14], [5.98, 7.16, 6.7], [0.07, 8.09, 8.25], [10.67, 0.64, 10.4], [6.04, 9.61, 10.31], [2.13, 4.24, 2.74], [6.39, 6.03, 0.93], [2.42, 1.36, 7.65]], "O": [[1.71, 6.11, 4.3], [9.25, 3.86, 6.26], [10.1, 9.81, 6.99], [4.53, 5.71, 2.45], [6.44, 9.2, 8.02], [1.25, 2.02, 2.46], [0.14, 9.56, 4.86], [2.91, 10.34, 7.16], [0.62, 8.04, 2.65], [4.52, 6.08, 10.31], [8.16, 7.57, 2.11], [9.12, 8.52, 9.18], [8.68, 4.79, 1.66], [10.12, 6.05, 8.78], [8.71, 2.38, 3.33], [5.68, 3.95, 10.83], [0.87, 10.34, 9.27], [5.49, 8.34, 1.23], [6.46, 1.69, 4.66], [0.44, 6.76, 6.3], [10.35, 7.8, 0.39], [7.96, 10.07, 0.46], [6.58, 4.07, 3.16], [4.12, 5.85, 7.88], [10.97, 3.94, 3.49], [8.27, 7.36, 7.27], [6.42, 3.09, 8.23], [6.26, 0.86, 10.01], [5.2, 10.54, 5.5], [4.23, 6.37, 5.29], [9.81, 7.18, 4.42], [2.18, 9.13, 0.86], [6.92, 0.95, 7.03], [3.8, 3.83, 4.28], [6.68, 5.73, 8.4], [10.16, 2.14, 0.96], [2.26, 0.23, 4.84], [7.51, 2.46, 0.89], [6.17, 4.35, 5.77], [7.25, 7.43, 10.49], [6.6, 0.14, 2.85], [3.78, 3.25, 9.07], [6.95, 6.57, 4.42], [8.2, 4.96, 10.31], [7.73, 9.21, 5.67], [0.9, 2.63, 9.35], [1.49, 5.87, 0.88], [2.35, 8.39, 5.16], [0.07, 1.17, 6.72], [8.5, 11.04, 8.8], [4.74, 10.87, 0.76], [1.81, 0.36, 0.19], [9.05, 9.65, 3.2], [4.96, 2.2, 2.09], [2.52, 3.45, 0.48], [1.8, 5.47, 9.37], [4.23, 2.12, 6.48], [3.83, 8.7, 9.79], [1.9, 4.47, 6.63], [3.52, 0.16, 9.51], [2.43, 7.52, 7.61], [10.83, 0.62, 3.81], [1.5, 7.86, 10.13], [6.46, 9.2, 3.69], [8.96, 2.35, 9.68], [8.7, 0.27, 5.36], [3.67, 9.82, 3.25], [10.79, 4.3, 11.04], [10.68, 10.43, 1.06]], "Ta": [[8.29, 6.56, 9.16], [5.18, 4.48, 9.16], [6.9, 10.92, 4.78], [2.46, 6.13, 6.17], [10.52, 11.17, 5.6], [9.26, 9.21, 1.35], [1.31, 4.09, 10.51], [7.49, 1.44, 8.84], [0.51, 7.71, 4.54], [10.6, 2.24, 2.82], [5.95, 2.55, 6.33], [8.95, 3.69, 0.24], [8.13, 8.04, 3.94], [8.31, 9.36, 7.66], [6.72, 2.19, 2.58], [2.4, 10.15, 10.34], [5.1, 5.06, 4.09], [3.16, 6.95, 9.32], [3.26, 10.08, 5.4], [5.23, 9.84, 2.25], [0.93, 7.62, 0.78]]}}, "density": {"method": "The volume that VASP's r²SCAN+rVV10 gave after the learned potential's quench.", "known_error": "It was 4% from the measured density (root mean square) in 45 oxide glasses and dense films.", "g_per_cm3": 7.51}, "thermal_conductivity": {"method": "Calculated by the harmonic theory of Allen and Feldman, in r²SCAN+rVV10 without spin, by our plane-wave PAW DFT code. That relaxed the cell's atoms again at its volume, to 0.003 eV/Å, and found its force constants by perturbation theory, at 500 eV and Γ. They were interpolated to 4×4×4 wavevectors, with the long-ranged forces of the Born charges. A mode's diffusivity sums its couplings to the others by the heat flux, and we gave that sum's delta function a Gaussian's standard deviation of 1 meV, which is four spacings of the lower half of the modes. The modes have Bose–Einstein statistics, and the structure is frozen at every temperature. Anharmonicity, the long free paths of sound waves, any electrons' heat and a film's interfaces are left out.", "known_error": "It usually reads low, and it failed its check on films. For about 55 bulk oxide glasses at room temperature, it gave a median 0.8 of the measured value, and 0.65 to 1.1 for eight in ten. About a quarter of those were measured as diffusivities, which we multiplied by our own heat capacities. For 19 oxide and nitride films the median was 0.8 too, but that range was 0.5 to 1.6, and it predicted the changes between one laboratory's films no better than assuming none. In–Zn and In–Ga–Zn oxides read 0.45 to 0.75, and no oxide of Hf or Zr could be checked. Other temperatures are nearly unchecked, and the cold values can be much lower still, as Si₃N₄'s was at 100 K.", "at_300_k_w_per_m_k": 0.675, "along_x_y_and_z_at_300_k_w_per_m_k": [0.686, 0.663, 0.675], "by_temperature_w_per_m_k": {"100 K": 0.371, "150 K": 0.485, "200 K": 0.569, "250 K": 0.63, "300 K": 0.675, "400 K": 0.732, "500 K": 0.764, "600 K": 0.784}}, "dielectric_response": {"method": "Perturbation theory in r²SCAN+rVV10 by our DFT code, on a shifted 2×2×2 mesh, with the ions' part from the harmonic modes at Γ. One soft mode can dominate that part in a cell.", "known_error": "These weren't themselves checked against measurements. In 356 oxide cells both constants were a median 2% above those of a method in VASP, whose static constant erred by about 25% against measured oxides. That one was 1.6 to 1.8 times too high for five of nine films with much La or Zr, and only 0.4 to 0.6 of the four highest measured constants, those of Nb₂O₅, SrTa₂O₆, LaLuO₃ and a bismuth borate.", "electronic_dielectric_constant": 4.24, "static_dielectric_constant": 20.5, "mean_born_charges_e": {"La": 4.39, "O": -2.41, "Ta": 5.63}}, "run_times": ["r²SCAN+rVV10 relaxation, perturbation theory with a field and Allen–Feldman sums in our DFT code (101 atoms): 629 s on 16 vCPUs (AMD EPYC)."]}